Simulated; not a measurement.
{"property": "hyperfine couplings of a paramagnetic defect, as ESR and ENDOR would see them", "host": "silicon", "formula": "Si", "defect": "an interstitial Ca", "symbol": "Ca_i", "charge": 0, "spin_S": "1", "method": "Every coupling is calculated by DFT, and not measured, in the plane-wave PAW program VASP 6.6.1 (a patched build), with the tensors as in Szász, Hornos, Marsman and Gali (Phys. Rev. B 88, 075202). Each is under its method's name: the screened hybrid HSE06; DD-PBE0, an unscreened hybrid with a share of 1/ε∞ = 0.089 of exact exchange (with ε∞ from HSE06 in our DFT code); the meta-GGA r²SCAN; or the GGA PBEsol. With less exact exchange a trapped carrier tends to spread further. The cell has 216 sites, on r²SCAN's lattice from our DFT code, with the Γ point alone, a cutoff of 400 eV and the PAW files Ca_sv_GW and Si_GW. The starting structure and the spin came from an earlier search over sites, shapes and spins, in r²SCAN and HSE06 in our DFT code. HSE06 relaxed it at that spin, aiming at forces under 0.05 eV/Å. Each method was then made self-consistent at that one structure and spin, from HSE06's orbitals. To show the one k-point's error, which is probably smaller in the hybrids, PBEsol was also run on a 2×2×2 Monkhorst–Pack mesh. It leaves out the frozen core's polarisation at Ca and Si. No zero-field splitting is given, since this method can't give one for spins on heavier atoms or on separate anions. The calculation is scalar-relativistic, with no spin–orbit coupling, and so has no g shift and no orbital term. It has no vibrations either. Nuclear spins, moments and abundances are from EasySpin's table, after Stone (IAEA INDC(NDS)-0658 and 0650).", "lab_check": "For nuclei other than transition-metal guests' own, the method passed its check against 73 measured couplings of 45 centres: HSE06's median error in a coupling's size was 7%, with 65 within 30%. DD-PBE0's was 7%, r²SCAN's 10% and PBEsol's 19%. HSE06's median error in 16 measured quadrupole couplings' sizes was 8%, and 58 of 71 centres had the point group of their source's model. Signs weren't checked, and many of the measured values were read from abstracts or from others' tables. Another 8 measured centres have no finished calculation.", "known_error": "In tests in HSE06 on a few centres, the largest coupling of the atom with the most spin changed by up to 7% in a cell twice as large (5 centres, in SiC, AlN, Si₃N₄ and HfO₂), by up to 3% with a higher cutoff and finer grids (9 centres), and by under 1% when relaxed further (10). In the first two of those tests, weaker couplings changed by up to 11% and 6%. All of those were at the Γ point. For five more centres in smaller cells of InGaZnO₄, In₂O₃ and ZnO, three of them at a mean-value point, the higher cutoff and finer grids changed none by over 4%. In narrower gaps the spin reaches further, and the errors are larger: for Se⁺ in Si, in PBEsol, 512 sites on a mesh changed the nearest Si's coupling by about 20%, and a weaker one by over a factor of two. Each PAW file was tested on a few small radicals or free ions, against all-electron X2C in PySCF in the same functional, with the coupling's operator by our own code. Each isotope below has VASP's error in a for the worst test with s-like spin, and for the worst with pure p or d spin, whose a comes from polarisation alone, where there was such a test. Those errors are percentages of the all-electron HSE06 value, and a positive one lies on the side away from zero. With p or d spin, much of r²SCAN's and PBEsol's difference from HSE06 in a is this error in the core's treatment, so b and the atoms' spins compare the functionals more fairly. The field gradients weren't tested in that way. Quadrupole couplings of B, Zn, Ga, Ge and In may be somewhat off. Searching 47 defects again, with three times the random moves, found a state that was over 0.1 eV lower at 5 of their 154 stable charges (3%), all in oxides.", "definitions": "Couplings are for H = S·A·I, with the state's whole spin S, and include the sign of the isotope's magnetic moment. The isotropic part a is the contact term. The axial part b is half of the dipolar principal value of largest size, so an axial tensor has a + 2b along its axis and a − b across it. At g = 2, 28.0 MHz splits a line by 1 mT. Vzz is the electric field gradient's principal value of largest size, and η is |Vxx − Vyy|/|Vzz|. In the methods other than HSE06, b and Vzz are from the principal values whose axes lie nearest to HSE06's. An atom's spin is the net spin, in electrons, of all the space that is nearer to it than to any other atom, so a vacancy's is shared among its neighbours. The parts by angular momentum are those within its PAW sphere, which misses much of a diffuse orbital and can take in some of a neighbour's. Places are in Å from the defect's middle. They and the axes are in the Cartesian frame of the primitive cell below. A small v is a vacancy.", "notes": ["Another state, with S = 0, was relaxed too, and in HSE06 lies 0.20 eV above this one.", "In HSE06 23% of the net spin lies on the half of the cell's atoms that are furthest from the defect and from its main spins, so its couplings probably depend on the cell's size."], "structure_in_HSE06": {"in_words": "One Ca lies between the sites, with 10 Si at 2.56 to 2.82 Å.", "atoms_as_element_x_y_z_spin": ["Ca 0.00 0.00 0.00 0.12", "Si 1.49 -1.47 1.47 0.03", "Si -1.47 -1.47 -1.49 0.03", "Si -1.47 1.49 1.47 0.03", "Si 1.49 1.49 -1.49 0.02", "Si 0.02 2.82 -0.02 0.05", "Si 2.82 0.02 -0.02 0.05", "Si 0.02 0.02 -2.82 0.05", "Si 0.03 0.03 2.82 0.07", "Si -2.82 0.03 -0.03 0.07", "Si 0.03 -2.82 -0.03 0.07"]}, "spin_on_all_atoms_by_element": {"HSE06": {"Ca": 0.12, "Si": 1.88}, "DD-PBE0": {"Ca": 0.12, "Si": 1.88}, "r²SCAN": {"Ca": 0.12, "Si": 1.88}, "PBEsol": {"Ca": 0.1, "Si": 1.9}, "PBEsol on the mesh": {"Ca": 0.08, "Si": 1.92}}, "isotopes": {"⁴³Ca": {"I": "7/2", "γ/2π_MHz/T": -2.869, "Q_barn": -0.0408, "natural_abundance_percent": 0.135, "tests_on_radicals": {"with s-like spin": {"all_electron_a_in_HSE06_MHz": -299, "VASP's_error_percent": {"HSE06": 2, "r²SCAN": 3, "PBEsol": 3}}, "VASP's_error_in_b_in_HSE06_percent": -3}}, "²⁹Si": {"I": "1/2", "γ/2π_MHz/T": -8.465, "natural_abundance_percent": 4.6832, "tests_on_radicals": {"with s-like spin": {"all_electron_a_in_HSE06_MHz": -416, "VASP's_error_percent": {"HSE06": 1, "r²SCAN": -5, "PBEsol": 2}}, "with pure p spin": {"all_electron_a_in_HSE06_MHz": -145, "VASP's_error_percent": {"HSE06": 3, "r²SCAN": -15, "PBEsol": 8}}, "VASP's_error_in_b_in_HSE06_percent": -1}}}, "about_the_shells": "No symmetry was imposed on the runs. The approximate point group has those of the crystal's operations that keep the nearby atoms within 0.07 Å (0.2 Å in a flexible network, if its bonds match), and the main spins and their couplings within 15%, in HSE06 or on a mesh if one was run. Spins and tensors are averaged over it, since the supercell and its k-point often have less symmetry than the defect. Where they split like nuclei by more than that, the group found is too low. A shell is the nuclei of one element that lie about as far from the defect's middle and whose principal values match within about 5% of the largest, by symmetry or by chance. Its values are their mean, and its place, neighbours and axis are those of one of them. Only the defect's own atoms, those with the most spin and the most strongly coupled are given, and none that lies nearly as close to the defect's image in the next cell. The values are for one frozen structure, whose spin can be gathered on fewer atoms than ESR finds. A real centre that hops or tunnels between like distortions shows their average, and one on another of the host's sites may differ.", "approximate_point_group": "C3v", "shells": [{"nucleus": "⁴³Ca", "count": 1, "role": "the defect's own and the one with the most spin in HSE06", "place_Å": "0.00 0.00 0.00", "neighbours": "10 Si at 2.56 to 2.82 Å", "spin_on_each_atom": {"HSE06": 0.123, "DD-PBE0": 0.117, "r²SCAN": 0.118, "PBEsol": 0.1, "PBEsol on the mesh": 0.079}, "spin_in_its_sphere_in_HSE06": {"s": 0.003, "d": 0.08}, "isotropic_a_MHz": {"HSE06": -0.13, "DD-PBE0": -0.15, "r²SCAN": -0.46, "PBEsol": -0.2, "PBEsol on the mesh": -1.04}, "axial_b_MHz": {"HSE06": 0.16, "DD-PBE0": 0.17, "r²SCAN": 0.17, "PBEsol": 0.15, "PBEsol on the mesh": 0.12}, "principal_values_in_HSE06_MHz": [-0.29, -0.29, 0.19], "axis_of_b_in_HSE06": "0.58 0.58 -0.58", "quadrupole_coupling_eQVzz/h_MHz": {"HSE06": -0.36, "DD-PBE0": -0.35, "r²SCAN": -0.34, "PBEsol": -0.33, "PBEsol on the mesh": -0.28}, "η_in_HSE06": 0.0}, {"nucleus": "²⁹Si", "count": 3, "place_Å": "1.49 -1.47 1.47", "from_the_nearest_atom_with_the_most_spin_Å": 2.56, "neighbours": "4 Si at 2.31 to 2.49 Å and 1 Ca at 2.56 Å", "spin_on_each_atom": {"HSE06": 0.031, "DD-PBE0": 0.03, "r²SCAN": 0.029, "PBEsol": 0.029, "PBEsol on the mesh": 0.034}, "spin_in_its_sphere_in_HSE06": {"s": 0.01, "p": -0.001, "d": 0.004}, "isotropic_a_MHz": {"PBEsol": -38.8, "PBEsol on the mesh": -26.9}, "axial_b_MHz": {"HSE06": -1.0, "DD-PBE0": -0.81, "r²SCAN": -1.19, "PBEsol": -0.51, "PBEsol on the mesh": -0.14}, "principal_values_in_HSE06_MHz": [-47.9, -45.0, -44.8], "axis_of_b_in_HSE06": "0.59 -0.57 0.57"}, {"nucleus": "²⁹Si", "count": 6, "caution": "Some of these results are doubtful; see the notes after them.", "place_Å": "-1.37 4.12 -1.39", "from_the_nearest_atom_with_the_most_spin_Å": 4.56, "neighbours": "4 Si at 2.34 to 2.36 Å", "spin_on_each_atom": {"HSE06": 0.012, "DD-PBE0": 0.012, "r²SCAN": 0.012, "PBEsol": 0.012, "PBEsol on the mesh": 0.013}, "spin_in_its_sphere_in_HSE06": {"s": 0.004, "p": -0.001, "d": 0.001}, "isotropic_a_MHz": {"HSE06": -17.3, "DD-PBE0": -16.9, "r²SCAN": -16.0, "PBEsol": -16.8, "PBEsol on the mesh": -9.92}, "axial_b_MHz": {"HSE06": 0.07, "DD-PBE0": 0.06, "r²SCAN": 0.11, "PBEsol": 0.03, "PBEsol on the mesh": 0.0}, "principal_values_in_HSE06_MHz": [-17.4, -17.4, -17.2], "axis_of_b_in_HSE06": "-0.63 0.77 0.02", "notes_on_the_results": {"caution": ["Between the one k-point and the mesh, PBEsol differs by over a third in this shell's largest hyperfine coupling, so every method is rough there."]}}, {"nucleus": "²⁹Si", "count": 3, "caution": "Some of these results are doubtful; see the notes after them.", "place_Å": "1.36 4.12 -4.12", "from_the_nearest_atom_with_the_most_spin_Å": 5.99, "neighbours": "4 Si at 2.35 to 2.36 Å", "spin_on_each_atom": {"HSE06": 0.008, "DD-PBE0": 0.008, "r²SCAN": 0.008, "PBEsol": 0.009, "PBEsol on the mesh": 0.01}, "spin_in_its_sphere_in_HSE06": {"s": 0.003}, "isotropic_a_MHz": {"HSE06": -12.6, "DD-PBE0": -12.4, "r²SCAN": -12.1, "PBEsol": -12.8, "PBEsol on the mesh": -8.55}, "axial_b_MHz": {"HSE06": -0.11, "DD-PBE0": -0.1, "r²SCAN": -0.12, "PBEsol": -0.08, "PBEsol on the mesh": 0.0}, "principal_values_in_HSE06_MHz": [-12.9, -12.6, -12.5], "axis_of_b_in_HSE06": "0.43 0.64 -0.64", "notes_on_the_results": {"caution": ["Between the one k-point and the mesh, PBEsol differs by over a third in this shell's largest hyperfine coupling, so every method is rough there."]}}, {"nucleus": "²⁹Si", "count": 6, "place_Å": "-4.10 4.13 1.34", "from_the_nearest_atom_with_the_most_spin_Å": 5.97, "neighbours": "4 Si at 2.35 to 2.36 Å", "spin_on_each_atom": {"HSE06": 0.009, "DD-PBE0": 0.009, "r²SCAN": 0.01, "PBEsol": 0.01, "PBEsol on the mesh": 0.01}, "spin_in_its_sphere_in_HSE06": {"s": 0.002, "p": 0.001}, "isotropic_a_MHz": {"HSE06": -10.4, "DD-PBE0": -10.3, "r²SCAN": -9.86, "PBEsol": -11.0, "PBEsol on the mesh": -8.65}, "axial_b_MHz": {"HSE06": -0.2, "DD-PBE0": -0.21, "r²SCAN": -0.24, "PBEsol": -0.2, "PBEsol on the mesh": -0.03}, "principal_values_in_HSE06_MHz": [-10.8, -10.2, -10.1], "axis_of_b_in_HSE06": "0.77 -0.64 -0.01"}, {"nucleus": "²⁹Si", "count": 6, "caution": "Some of these results are doubtful; see the notes after them.", "place_Å": "-1.35 -6.80 -1.38", "from_the_nearest_atom_with_the_most_spin_Å": 7.07, "neighbours": "4 Si at 2.36 Å", "spin_on_each_atom": {"HSE06": 0.005, "DD-PBE0": 0.005, "r²SCAN": 0.005, "PBEsol": 0.006, "PBEsol on the mesh": 0.007}, "spin_in_its_sphere_in_HSE06": {"s": 0.002, "p": -0.001}, "isotropic_a_MHz": {"HSE06": -10.2, "DD-PBE0": -10.3, "r²SCAN": -10.1, "PBEsol": -11.0, "PBEsol on the mesh": -6.02}, "axial_b_MHz": {"HSE06": -0.08, "DD-PBE0": -0.07, "r²SCAN": -0.1, "PBEsol": -0.05, "PBEsol on the mesh": -0.02}, "principal_values_in_HSE06_MHz": [-10.4, -10.2, -10.1], "axis_of_b_in_HSE06": "0.55 0.49 0.68", "notes_on_the_results": {"caution": ["Between the one k-point and the mesh, PBEsol differs by over a third in this shell's largest hyperfine coupling, so every method is rough there."]}}, {"nucleus": "²⁹Si", "count": 3, "caution": "Some of these results are doubtful; see the notes after them.", "place_Å": "0.03 -2.82 -0.03", "from_the_nearest_atom_with_the_most_spin_Å": 2.82, "neighbours": "4 Si at 2.33 to 2.49 Å and 1 Ca at 2.82 Å", "spin_on_each_atom": {"HSE06": 0.071, "DD-PBE0": 0.068, "r²SCAN": 0.072, "PBEsol": 0.061, "PBEsol on the mesh": 0.046}, "spin_in_its_sphere_in_HSE06": {"p": 0.016, "d": 0.002}, "isotropic_a_MHz": {"HSE06": 0.28, "DD-PBE0": 0.64, "r²SCAN": -1.16, "PBEsol": 0.18, "PBEsol on the mesh": -6.27}, "axial_b_MHz": {"HSE06": -2.15, "DD-PBE0": -2.08, "r²SCAN": -2.38, "PBEsol": -1.81, "PBEsol on the mesh": -1.08}, "principal_values_in_HSE06_MHz": [-4.02, 3.25, 1.6], "axis_of_b_in_HSE06": "0.71 0.00 0.71", "notes_on_the_results": {"caution": ["Between the one k-point and the mesh, PBEsol differs by over a third in this shell's largest hyperfine coupling, so every method is rough there."]}}, {"nucleus": "²⁹Si", "count": 3, "place_Å": "2.82 0.02 -0.02", "from_the_nearest_atom_with_the_most_spin_Å": 2.82, "neighbours": "4 Si at 2.34 to 2.49 Å and 1 Ca at 2.82 Å", "spin_on_each_atom": {"HSE06": 0.051, "DD-PBE0": 0.049, "r²SCAN": 0.051, "PBEsol": 0.044, "PBEsol on the mesh": 0.035}, "spin_in_its_sphere_in_HSE06": {"p": 0.007, "d": 0.003}, "isotropic_a_MHz": {"PBEsol": 1.48, "PBEsol on the mesh": -4.94}, "axial_b_MHz": {"HSE06": -0.9, "DD-PBE0": -0.86, "r²SCAN": -0.99, "PBEsol": -0.73, "PBEsol on the mesh": -0.53}, "principal_values_in_HSE06_MHz": [3.64, 2.47, 0.36], "axis_of_b_in_HSE06": "0.61 0.56 -0.56"}], "agreement_between_methods": {"about": "Each is against HSE06. The overlap is 1 − Σ|s − s′|/Σ(|s| + |s′|) over all atoms, and is 1 where their spins are the same. The counts and the mean are over the shells above that have a principal value of 5 MHz or more in HSE06, and the mean is of the changes' sizes, in the principal value whose axis lies nearest to that of HSE06's largest.", "DD-PBE0": {"overlap_of_the_atoms'_spins": 0.99, "shells_with_the_same_sign_of_a": "5 of 5", "same_strongest_shell": true, "mean_change_in_the_largest_principal_value_percent": 3}, "r²SCAN": {"overlap_of_the_atoms'_spins": 0.98, "shells_with_the_same_sign_of_a": "5 of 5", "same_strongest_shell": true, "mean_change_in_the_largest_principal_value_percent": 5}, "PBEsol": {"overlap_of_the_atoms'_spins": 0.96, "shells_with_the_same_sign_of_a": "5 of 5", "same_strongest_shell": true, "mean_change_in_the_largest_principal_value_percent": 7}}, "host_crystal": {"space_group": "Fd-3m", "primitive_cell_Å": ["0.0000 2.7221 -2.7221", "-2.7221 -2.7221 0.0000", "0.0000 2.7221 2.7221"], "supercell_matrix": [[-3, -6, -3], [-3, 0, 3], [-3, 0, -3]], "nearest_image_Å": 16.3}, "run_times": ["a rough start in PBEsol or PBEsol+U, an HSE06 relaxation, and the couplings in HSE06 and then in the three other methods, and in PBEsol on a mesh, in VASP (217 atoms): 7,479 s on 32 vCPUs (Intel Xeon).", "a rough start in PBEsol or PBEsol+U and an HSE06 relaxation of the other state, in VASP (217 atoms): 1,914 s on 32 vCPUs (Intel Xeon)."]}